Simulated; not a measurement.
{"formula": "Mg6CdZnO8", "space_group": "P4/mmm", "property": "spin–orbit splittings at the band edges", "method": {"name": "r²SCAN with spin–orbit coupling", "program": "dft", "known_error": "In our tests on 11 semiconductors with no atom heavier than tellurium, r²SCAN's split-off energies were typically 5% under the measured ones (in Carrier and Wei, arXiv:cond-mat/0403409), while its gaps are usually too narrow, and its spin splittings have had only one test against measurement (Sakano et al., arXiv:1205.3005)."}, "notes": ["The bands, and so the gap, were made self-consistent with spin–orbit coupling, with no atom moved.", "The crystal has an inversion, which with time reversal keeps every level twofold, so no band's spins are split.", "The remaining notes are on the crystal's structure and ground state.", "The gap of an oxide of Zn, Cd, In or tetravalent Sn in r²SCAN is often half the real one."], "values": {"r²SCAN_gap_without_the_coupling_eV": 2.02, "r²SCAN_gap_with_the_coupling_eV": 2.02, "valence_top_at": "M", "conduction_bottom_at": "Γ", "valence_spin_splitting_meV": 0, "valence_spin_splitting_coefficient_α_eV_Å": 0, "conduction_spin_splitting_meV": 0, "conduction_spin_splitting_coefficient_α_eV_Å": 0}, "structure": {"cell": {"a": 4.311, "c": 8.585}, "sites": [["Mg", "1a", 0, 0, 0], ["Mg", "1c", 0.5, 0.5, 0], ["Mg", "4i", 0, 0.5, 0.2446], ["Cd", "1b", 0, 0, 0.5], ["Zn", "1d", 0.5, 0.5, 0.5], ["O", "2e", 0, 0.5, 0.5], ["O", "2f", 0, 0.5, 0], ["O", "2g", 0, 0, 0.2336], ["O", "2h", 0.5, 0.5, 0.2478]], "relaxed_in": "r²SCAN", "starting_structure": "a calculated one from the Alexandria database"}, "ground_state": {"method": "r²SCAN", "program": "dft", "energy_above_hull_meV_per_atom": 77, "magnetic_order": "none"}, "notes_on_the_results": {"notes": ["Without the coupling, neither edge is a threefold level that lies clear of the other bands, so no split-off energy is given."]}, "run_times": {"this_property": ["r²SCAN+SOC single point with band energies (16 atoms, 64 k-points, with a search for the band edges over many further k-points): 9 s on 16 vCPUs (AMD EPYC)."]}}